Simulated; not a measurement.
{"formula": "NiVO4", "space_group": "Imma", "property": "a calculation that gave no result", "of": {"calculation": "magnetocrystalline anisotropy", "settings": {"functional": "r2SCAN", "self-consistent": false}}, "method": {"name": "magnetocrystalline anisotropy, for the crystal as relaxed in r²SCAN+U (U = 2.4 eV on Ni and 1 eV on V)", "program": "dft"}, "notes": ["The remaining notes are on the crystal's structure and ground state.", "In our tests on oxides, the gap in r²SCAN with a U missed measured ones by 0.5 eV on average, and was about as often too wide as too narrow.", "r²SCAN+U can choose the wrong magnetic order, or give one to a crystal that really has none."], "structure": {"cell": {"a": 5.709, "b": 6.11, "c": 6.8}, "sites": [["Ni", "4c", 0.25, 0.25, 0.25], ["V", "4e", 0, 0.25, 0.7082], ["O", "8h", 0, 0.0521, 0.238], ["O", "8i", 0.2371, 0.25, 0.5619]], "relaxed_in": "r²SCAN+U (U = 2.4 eV on Ni and 1 eV on V)", "starting_structure": "a calculated one from the Alexandria database"}, "ground_state": {"method": "r²SCAN+U", "program": "dft", "energy_above_hull_meV_per_atom": 128, "magnetic_order": "antiferromagnetic"}, "notes_on_the_results": {"notes": ["The anisotropy is not settled, since second variation couldn't be solved, and self-consistent runs alone aren't made for an order of so low a symmetry. The finest k-mesh has 64 points, with a smearing of 0.05 eV."]}, "run_times": {"this_calculation": ["r²SCAN single point with force-theorem magnetic anisotropy, stopped by an error (24 atoms, 64 k-points, spin-polarised): 36 s on 16 vCPUs (AMD EPYC).", "r²SCAN single point (24 atoms, 64 k-points, spin-polarised): 18 s on 16 vCPUs (AMD EPYC).", "pymatgen, Ewald sums of magnetic dipoles: 1 s on 4 vCPUs (AMD EPYC).", "Together these used 14 vCPU-minutes."]}}